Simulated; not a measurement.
{"step": "SiHCl3* → SiHCl2* + Cl*", "covered_by": "Br*, 12 in the cell, or 7.9 a nm²", "face": "TaSi₂(10-12)", "about": "Part of a network of reactions for the thermal atomic layer deposition of TaSi2 on itself. The slab was cut from the crystal at rev-vdW-DF2's lattice (a = 4.800, c = 6.586 Å), and is 7.6 Å thick, with its lowest 52% of atoms held and Si outermost. In rev-vdW-DF2 it had the lowest surface energy of 24 endings of 6 low-index faces that aren't polar, each in its smallest cell, at chemical potentials midway between those of the film's equilibria with its two neighbouring solids. In rev-vdW-DF2's tests of this slab with Cl, CO and an adatom, a finer k-mesh than the energies' moved an energy of adsorption by up to 0.009 eV (0.6%), a wider cell (where the site was the same) by 0.01 eV (0.7%), and more held layers by 0.06 eV (3.8%), where the percentages are of those energies' mean size.", "method": "Plane-wave PAW DFT in our DFT code. rev-vdW-DF2 made the structures and vibrations, from starts that learned potentials proposed, and r²SCAN+rVV10, optB88-vdW and RPBE are single points on those structures. optB88-vdW is close kin to rev-vdW-DF2, so their agreement shows little. RPBE has no dispersion, so it binds large fragments too weakly, to the slab and to each other. A star marks what is adsorbed. Energies are electronic, with no zero-point energy unless they say so. PET-MAD ran with D3 dispersion. The slab is Ta27Si60, with its lowest 45 atoms held, in a cell of 1.53 nm² by 27.5 Å, with a dipole correction. Its k-mesh is 2×2 shifted for structures and 3×3 shifted for energies, which are extrapolated from a Gaussian smearing of 0.2 eV. Each energy had a search for lower electronic states. rev-vdW-DF2's also tested for a magnet, and the other methods have spin only where it found one. In a bond or a structure the slab's atoms are marked (s) and the layer's (l), and z is from the slab's highest atom under the layer alone. Atoms count as bonded within 1.22 times the sum of their covalent radii plus 0.1 Å, and hollows of different stacking aren't told apart. Wavenumbers are with the slab held still, so by the reduced mass the stretch of a bond to one of its atoms is too low, by up to about half where that atom is much the lighter. The layer is held still too, so the stretch of a heavy atom's bond to one of its light atoms can be several times too low. The layer's copies are spectators, and whatever the equation names is added to them. Every structure has that same count, which stay whole on the slab but are arranged anew, and its energy is taken against the layer alone, as its own search arranged it, which needn't be the lowest way. What is added can squeeze the spectators into the rest of a small cell, which can cost more than on a wide face at this coverage. Only a metal atom that is added, bare or in a complex, may bond to spectators, and not if one of its ligands is their like. Any other bond to one counts as another species, and so as another step. Whether such a layer would form, or last at a process's temperature, isn't tested here. Each reactant and product is at its lowest found, in a cell of its own with the whole layer. But SiHCl3* was sought by landing the free molecule, so a lower form may lie behind a barrier. A path may pass through such a form, and the values still count from the given one.", "the_layer_alone_in_rev-vdW-DF2": {"copies_by_their_bonds": {"Br to 1 Si and 1 Ta": 6, "Br to 1 Si": 5, "Br to 1 Ta": 1}, "it_rebuilds_the_face": "It moves atoms of the slab by up to about 1.4 Å."}, "search": "The learned potential PET-MAD began 18 scans and 40 guesses with the bonds half made, tried tops in 112 further arrangements of the spectators, and refined the lowest. DFT tried 1 of its lowest paths, and a lower one may exist. Moves between sites, of the spectators too, are taken to be faster than the step.", "known_errors": ["Against 15 barriers of small molecules on Ru, Rh, Ir and NiAl, derived from measurements (three are those of functionals that match molecular beams, one of them RPBE), the mean absolute error was 0.41 eV (46% of the mean size) in rev-vdW-DF2, 0.50 (55%) in r²SCAN+rVV10, 0.35 (39%) in optB88-vdW and 0.16 (18%) in RPBE. On average rev-vdW-DF2 put the 7 from the gas 0.56 eV (77%) too low, the 5 splittings on the surface 0.29 eV (31%) too low and the 3 recombinations 0.28 eV (22%) too high. In rev-vdW-DF2, 29 differences between them of over 0.2 eV (0.87 on average) were 58% off, and 86% had the right sign. So rev-vdW-DF2 missed our pass mark (0.2 eV and 25%, with differences under 50% off and 85% right in sign). RPBE met it. Trends between faces are barely tested. No measured case had a halogen, a precursor or a large ligand, or was on Mo or a silicide.", "That check is of clean faces. Among spectators only two values were checked, water's binding among O on Ru and CO's barrier to burning among O on Rh (with 0.44 of a layer, against the measured 0.5), and the mean absolute error was 0.18 eV (20% of the mean size) in rev-vdW-DF2, 0.33 (37%) in r²SCAN+rVV10, 0.18 (21%) in optB88-vdW and 0.27 (30%) in RPBE. These are too few for a pass.", "A lower arrangement may exist. A fragment that is no step's reactant has seldom had such a start.", "Of 161 random states and tops on covered faces, a search twice as long from another seed found one lower by over 0.1 eV for 29 (18%), by 1.12 eV at most, and only a higher one for 25. It found one for 1 of the 2 that had none.", "In 14 random cases with no spin in the narrower cells, VASP's r²SCAN+rVV10 gave the saddles' heights over their two ends within 0.008 eV of this program's on average (1.0% of their mean size), and 0.04 eV at worst."], "outcome": "On the lowest proposed path DFT couldn't converge this step's saddle, so the barrier is only an estimate, which may be too high or too low. The top is no stationary point: DFT relaxed it with its reacting coordinates held where PET-MAD's path was highest, and with springs on any other bond within the adsorbate that was about to part. ", "top_above_the_reactants_eV": {"clean": {"r²SCAN+rVV10": 0.54, "optB88-vdW": 0.54, "RPBE": 0.64}}, "top_above_the_free_molecule_eV": {"clean": {"r²SCAN+rVV10": 0.13, "optB88-vdW": 0.03, "RPBE": 0.86}}, "top_above_the_products_eV": {"clean": {"r²SCAN+rVV10": 1.61, "optB88-vdW": 1.37, "RPBE": 1.14}}, "reaction_energy_eV": {"covered": {"rev-vdW-DF2": 1.16, "r²SCAN+rVV10": 1.15, "optB88-vdW": 1.09, "RPBE": 2.52, "range": "1.43 eV, 97% of their mean size (0.07 eV without RPBE)", "signs": "agree"}, "clean": {"rev-vdW-DF2": -0.98, "r²SCAN+rVV10": -1.08, "optB88-vdW": -0.84, "RPBE": -0.5}}, "in_rev-vdW-DF2": {"apart": {"SiHCl3*": "it lies clear of the slab", "Cl*": "Cl to 1 Si and 1 Ta", "SiHCl2*": "Si to 1 Si"}, "at_the_top": {"bonds_to_the_slab_Å": {"Si2–Si(s)": [2.8], "Cl4–Si(s)": [2.6], "Cl4–Ta(s)": [2.81]}, "own_bonds_Å": {"Cl1–Si2": 2.06, "Si2–H3": 1.48, "Si2–Cl4": 2.47, "Si2–Cl5": 2.08}, "bader_charge_e": -0.31, "bader_charges_e": {"Cl1": -0.72, "Si2": 2.3, "H3": -0.57, "Cl4": -0.61, "Cl5": -0.71}, "work_function_eV": {"the_layer_alone": 5.26, "with_it": 5.28}, "wavenumbers_cm-1": "125i 57 70 82 95 136 172 187 207 225 446 523 631 746 2166", "to_the_nearest_spectators_Å": ["H3–Br(l) 2.80", "Cl4–Br(l) 3.14", "Cl4–Br(l) 3.21"], "structure_Å": "Cl1 0.00 0.00 3.69; Si2 1.74 0.34 2.64; H3 2.01 1.80 2.56; Cl4 1.85 -1.83 1.48; Cl5 3.23 -0.33 3.92; Si(s) 1.24 0.14 -0.11; Ta(s) 0.44 -2.55 -0.83; Br(l) 4.32 3.33 2.17; Br(l) -0.94 -3.27 1.56; Br(l) 2.51 -4.89 2.21"}}, "notes": ["The two faces' tops are bound in unlike ways, so their difference includes a change of path.", "In RPBE the reactant lies above the free molecule at this structure, so barriers and rates from that state mean little there."], "doubts": ["Some of these results are doubtful; see the notes after them."], "notes_on_the_results": {"doubts": ["SiHCl3*, with the layer, moves an atom of the slab by about 1.36 Å, so it doesn't simply lie on the face as that was cut.", "In rev-vdW-DF2 3 of 5 starts of SiHCl3* on the clean face didn't stay as they were. The lowest of those became SiCl3* + H*, 0.55 eV below the given state, which may be short-lived.", "Cl*, with the layer, moves an atom of the slab by about 1.97 Å, so it doesn't simply lie on the face as that was cut.", "SiHCl2*, with the layer, moves an atom of the slab by about 1.96 Å, so it doesn't simply lie on the face as that was cut.", "In rev-vdW-DF2 1 of 5 starts of SiHCl2* on the clean face didn't stay as they were. The lowest of those became SiCl* + Cl* + H*, 0.55 eV below the given state, which may be short-lived.", "The top, with the layer, moves an atom of the slab by about 1.5 Å, so it doesn't simply lie on the face as that was cut."]}, "run_times": ["a search for a fragment's layers with the learned potential PET-MAD (109 atoms): 3,110 s on 16 vCPUs (AMD EPYC).", "anneals by molecular dynamics, and relaxations with a learned potential, and not DFT (99 atoms): 97 s on one shared H100.", "relaxations with a learned potential, and not DFT (99 atoms): 2 s on one shared H100.", "rev-vdW-DF2 relaxation of a slab in our DFT code, 5 runs (99 atoms): 123 to 168 s each on 16 vCPUs (AMD EPYC, Intel Xeon).", "rev-vdW-DF2 single point on a slab in our DFT code, with a search for lower electronic states, 4 runs (99 to 104 atoms): 35 to 593 s each on 16 vCPUs (AMD EPYC).", "a search for a fragment's poses with the learned potential PET-MAD (92 atoms): 491 s on 16 vCPUs (AMD EPYC).", "a search for a step's saddles with the learned potential PET-MAD, 2 runs (92 to 104 atoms): 2,154 to 4,410 s each on 16 vCPUs (AMD EPYC, Intel Xeon).", "a search for a fragment's poses among spectators with the learned potential PET-MAD (104 atoms): 653 s on 16 vCPUs (AMD EPYC).", "rev-vdW-DF2 search for a saddle and its ends in our DFT code, with the learned potential PET-MAD choosing the steps (104 atoms): 1,536 s on 16 vCPUs (Intel Xeon).", "r²SCAN+rVV10 single point on a slab in our DFT code, with a search for lower electronic states, 2 runs (99 to 104 atoms): 790 to 815 s each on 16 vCPUs (Intel Xeon).", "optB88-vdW single point on a slab in our DFT code, with a search for lower electronic states, 2 runs (99 to 104 atoms): 145 to 289 s each on 16 vCPUs (Intel Xeon).", "RPBE single point on a slab in our DFT code, with a search for lower electronic states, 2 runs (99 to 104 atoms): 62 to 66 s each on 16 vCPUs (AMD EPYC).", "rev-vdW-DF2 force constants of an adsorbate by finite differences in our DFT code (104 atoms): 2,806 s on 16 vCPUs (Intel Xeon)."]}